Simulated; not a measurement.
{"formula": "Sc5Sn3As", "space_group": "P6_3/mcm", "property": "relaxed structure and formation energy", "method": {"name": "r²SCAN", "program": "dft", "known_error": "On alloys and other crystals with few anions or none in our tests, it missed measured formation enthalpies by 0.05 eV per atom and volumes by 1.5% on average. Its competing phases and elements may have used any of our builds. Put on one zero, their energies agreed within 0.13 meV per atom in nine of ten, but about one magnetic run in fifty ended in another state."}, "notes": ["A learned potential took the relaxation's first steps, and DFT finished it. No distortion of lower symmetry was looked for, except any that an order of spins or orbitals brings, so the crystal may be unstable against one.", "The values with spin–orbit coupling rest on a further run, with no atom moved and the spins started along c. All the others leave it out.", "The hull is built from a list of measured and predicted phases of these elements, in the same method. Most of those were relaxed by a learned potential and then loosely by DFT, which in a few left the potential's cell as it was.", "In our tests the cohesive energies of 22 transition metals missed by 0.4 eV per atom on average, and a compound carries its elements' errors in proportion.", "The states at the Fermi level are averaged over about 0.1 eV.", "A label such as Sc1 counts that element's sites, in the structure's order.", "Our list of phases has no other structure of this formula, so none was compared.", "r²SCAN puts grey tin, the reference for Sn, about 0.1 eV per atom too far below white tin, the metal (against the real difference in Mehl et al., arXiv:2010.07168). So a metal's formation energy can be about 0.1 eV too high for each Sn atom, as our fit to measured intermetallics also finds, with a wide scatter. That changes its energy above the hull only where elemental Sn is a competing phase."], "caution": "Some of these results are doubtful; see the notes after them.", "values": {"formation_energy_eV_per_atom": -0.93, "energy_above_hull_meV_per_atom": 0, "cohesive_energy_eV_per_atom": 4.57, "band_gap_eV": 0.0, "states_at_fermi_level_per_eV_per_atom": 0.33, "unenhanced_sommerfeld_coefficient_mJ_per_K2_per_mol_of_atoms": 0.78, "density_g_per_cm3": 5.43, "volume_Å3_per_atom": 22.29, "magnetic_order": "antiferromagnetic", "kind_of_order_is_decided_in_this_method": true, "net_moment_μB_per_formula_unit": 0.0, "formation_energy_with_spin_orbit_eV_per_atom": -0.931, "band_gap_with_spin_orbit_eV": 0.0, "states_at_fermi_level_with_spin_orbit_per_eV_per_atom": 0.33, "dimensions_of_bonding": 3, "is_polar": false, "nearest_neighbours_Å": {"Sc–As": 2.65, "Sc–Sn": 3.01}, "neighbours": {"Sc1": "6 Sn at 3.07 Å and 8 Sc (2 at 3.11 and 6 at 3.65 Å)", "Sc2": "2 As at 2.65 Å (72° apart), 5 Sn (2 at 3.01, 1 at 3.05 and 2 at 3.36 Å) and 10 Sc (4 at 3.65, 2 at 3.73 and 4 at 3.78 Å)", "Sn": "9 Sc at 3.01 to 3.36 Å and 2 Sn at 3.57 Å", "As": "6 Sc at 2.65 Å [AsSc₆ octahedron]"}, "lowest_mixture_of_other_formulas": [{"formula": "Sc6Sn5", "space_group": "Ibam", "share_of_atoms": 0.524, "formation_energy_eV_per_atom": -0.729, "structure_is_from": "the Materials Project"}, {"formula": "Sc5Sn3", "space_group": "P6_3/mcm", "share_of_atoms": 0.254, "formation_energy_eV_per_atom": -0.753, "structure_is_from": "the Materials Project"}, {"formula": "ScAs", "space_group": "Fm-3m", "share_of_atoms": 0.222, "formation_energy_eV_per_atom": -1.593, "structure_is_from": "the Materials Project"}], "energy_above_that_mixture_meV_per_atom": -3}, "structure": {"cell": {"a": 8.635, "c": 6.212}, "sites": [["Sc", "4d", "1/3", "2/3", 0], ["Sc", "6g", 0.2492, 0, 0.25], ["Sn", "6g", 0.6018, 0, 0.25], ["As", "2b", 0, 0, 0]], "relaxed_in": "r²SCAN", "before_relaxation": {"source": "a guess, made by putting other elements into another crystal's structure, and relaxing or resizing it with learned potentials", "space_group": "P6_3/mcm", "cell": {"a": 8.613, "c": 6.219}, "sites": [["Sc", "4d", "1/3", "2/3", 0], ["Sc", "6g", 0.2511, 0, 0.25], ["Sn", "6g", 0.5999, 0, 0.25], ["As", "2b", 0, 0, 0]]}}, "notes_on_the_results": {"notes": ["The formation energy is relative to hcp Sc (ferromagnetic in r²SCAN, unlike the real metal; the moments lower that metal by about 40 meV per Sc atom), grey Sn and black As (not its usual form).", "The relaxed crystal is itself among the listed phases, one built by analogy with a form of Zr₅Sn₃As.", "Only some starts reach its moments, and DFT often gives such a metal moments that the real one lacks, so this one's may not be real."]}, "run_times": {"relaxation_and_ground_state": ["The learned potential PET-MAD, first guess at the structure, which DFT may not use (18 atoms): 10 s on 4 vCPUs (AMD EPYC).", "r²SCAN single point, 7 runs (18 atoms): from 13 s (96 k-points, light settings) to 51 s (96 k-points, spin-polarised, light settings) on 4 vCPUs (AMD EPYC), summing to 4.0 min.", "r²SCAN single point, 12 runs: from 10 s (18 atoms, 288 k-points) to 84 s (18 atoms, 288 k-points, spin-polarised) on 16 vCPUs (AMD EPYC), summing to 8.5 min.", "r²SCAN relaxation, 2 runs (18 atoms, 150 k-points, 5 steps): 17 s and 40 s (spin-polarised) on 16 vCPUs (AMD EPYC).", "r²SCAN single point with band energies (18 atoms, 288 k-points, bands at 78 k-points, spin-polarised): 65 s on 16 vCPUs (AMD EPYC).", "r²SCAN single point with density of states (18 atoms, 80 k-points, 640-point k-mesh for the density of states, spin-polarised): 35 s on 16 vCPUs (AMD EPYC).", "r²SCAN+SOC single point with density of states (18 atoms, 80 k-points, 640-point k-mesh for the density of states): 1.9 min on 16 vCPUs (AMD EPYC).", "Together these used 3.7 vCPU-hours."]}}